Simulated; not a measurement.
{"formula": "Si2H6Se", "space_group": "P4_32_12", "property": "Bader charges", "method": {"name": "r²SCAN+rVV10, with Bader's analysis of the density", "program": "our DFT code", "known_error": "In our tests on over 100 crystals, our DFT code's and VASP's mean charges of an element differed by 0.01 e in the median, and by about 0.3 e at most, in perchlorates, where our DFT code's match a calculation with all the electrons."}, "notes": ["A Bader charge is not an oxidation state: in a salt it's usually smaller, and in an alloy it also counts how the atoms share the space.", "Our own script averages the atoms' charges, and gives any maximum of the density on a bond between two like atoms of a non-metal or metalloid to those atoms.", "The remaining notes are on the crystal's structure and ground state.", "In a crystal of molecules, the gap in r²SCAN+rVV10 was typically 35 to 45% narrower than by G₀W₀ in our tests."], "values": {"mean_charges_e": {"Si": 2.65, "H": -0.68, "Se": -1.23}, "mean_basin_volumes_Å3": {"Si": 6.8, "H": 12.8, "Se": 36.0}}, "structure": {"cell": {"a": 8.152, "c": 15.261}, "sites": [["Si", "8b", 0.0972, 0.2642, 0.1468], ["Si", "8b", 0.1607, 0.275, 0.6607], ["H", "8b", 0.0592, 0.756, 0.695], ["H", "8b", 0.0305, 0.3929, 0.6861], ["H", "8b", 0.1057, 0.0936, 0.338], ["H", "8b", 0.1033, 0.1569, 0.8853], ["H", "8b", 0.0842, 0.3848, 0.0747], ["H", "8b", 0.1827, 0.732, 0.3245], ["Se", "8b", 0.1268, 0.7879, 0.9913]], "relaxed_in": "r²SCAN+rVV10", "starting_structure": "a measured one from the Crystallography Open Database"}, "ground_state": {"method": "r²SCAN+rVV10", "program": "our DFT code", "energy_above_hull_meV_per_atom": 0, "magnetic_order": "none"}, "notes_on_the_results": {"notes": ["The remaining notes are on the crystal's structure and ground state.", "Its volume ends 6% smaller than in the measured structure from which it began. The calculation leaves out thermal and zero-point expansion."]}, "run_times": {"this_property": ["Our DFT code, r²SCAN+rVV10 single point with Bader charges (72 atoms, 75 k-points): 49 s on 16 vCPUs (Intel Xeon)."]}}